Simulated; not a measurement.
{"formula": "NaAl(PO4)F", "space_group": "C2/c", "property": "effective masses", "method": {"name": "r²SCAN without spin–orbit coupling or phonons, as the bare bands' conductivity masses, averaged over each edge's carriers at 300 K", "program": "The DFT code and BoltzTraP2 26.3.1", "known_error": "We have no test on bands as narrow as its holes', whose masses depend strongly on the functional, and whose real carriers often hop as small polarons, while in our tests the electrons' masses of 12 semiconductors were 8% off HSE06's."}, "notes": ["A carrier's mass is the harmonic mean over directions.", "The distance to the next band is the least at one k-point, among the states within 0.1 eV of the edge.", "The remaining notes are on the crystal's structure and ground state.", "The gap in r²SCAN is typically 20 to 30% too narrow, by our tests."], "values": {"electron_mass_mₑ": 0.49, "electron_masses_by_direction_mₑ": {"along b": 0.48, "along c": 0.48, "normal to the bc plane": 0.51}, "electron_density_of_states_mass_mₑ": 0.48, "effective_density_of_conduction_states_at_300_K_per_cm3": 8.4e+18, "conduction_bottom_at": "Γ", "distance_to_the_next_conduction_band_eV": 2.81, "hole_mass_mₑ": 3.7, "hole_masses_by_direction_mₑ": {"at 12° from the normal to the bc plane": 2.2, "along b": 3.7, "at 12° from c": 9.8}, "hole_density_of_states_mass_mₑ": 3.8, "effective_density_of_valence_states_at_300_K_per_cm3": 1.9e+20, "valence_top_at": "Γ", "distance_to_the_next_valence_band_eV": 0.21}, "structure": {"cell": {"a": 6.414, "b": 8.228, "c": 6.879, "beta": 115.46}, "sites": [["Na", "4e", 0, 0.332, 0.25], ["Al", "4a", 0, 0, 0], ["P", "4e", 0, 0.6828, 0.25], ["O", "8f", 0.0947, 0.2095, 0.6217], ["O", "8f", 0.1916, 0.43, 0.9027], ["F", "4e", 0, 0.07, 0.25]], "relaxed_in": "r²SCAN", "starting_structure": "a measured one from the Crystallography Open Database"}, "ground_state": {"method": "r²SCAN", "program": "dft", "energy_above_hull_meV_per_atom": 0, "magnetic_order": "none"}, "run_times": {"this_property": ["r²SCAN single point with band energies, 5 runs (16 atoms, 63 k-points): from 6 s (bands at 114 k-points) to 14 s (bands at 320 k-points) on 16 vCPUs (AMD EPYC), summing to 50 s.", "BoltzTraP2, band interpolation and Boltzmann transport (16 atoms, 4 bands, 540 irreducible k-points): 12 s on 4 vCPUs (AMD EPYC).", "Together these used 14 vCPU-minutes."]}}